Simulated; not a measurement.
{"formula": "KGaCr2O8", "space_group": "P-3", "property": "refractive index and optical absorption", "method": {"name": "r²SCAN by independent particles, moved to HSE06's gap, without excitons, local fields, phonons or spin–orbit coupling", "program": "dft", "known_error": "In our tests on 54 crystals with direct gaps over 1.2 eV, it missed the refractive index measured below the gap by 3% on average, while Abbe numbers were about a quarter too high, and absorption near the edge was often only half the measured."}, "notes": ["The chromate ion also absorbs light below this gap, by an excitation within the ion, so the gap is no edge of absorption. The onsets and the Abbe number are then too high, and the index too low.", "The onsets share the error of HSE06's gap. We have no test on chromates, and in our tests on 35 oxides of other early transition metals with wide gaps, HSE06 lay 1.0 eV above the measured edge of absorption on average.", "Coordinates of k are in the reciprocal axes of the conventional cell.", "The remaining notes are on the crystal's structure and ground state.", "In a chromate or an alkali metal's vanadate, the gap in r²SCAN can be too wide, as four were by 15 to 23% in our tests."], "structure": {"cell": {"a": 5.146, "c": 7.417}, "sites": [["K", "1a", 0, 0, 0], ["Ga", "1b", 0, 0, 0.5], ["Cr", "2d", "1/3", "2/3", 0.2726], ["O", "2d", "1/3", "2/3", 0.0573], ["O", "6g", 0.0694, 0.3323, 0.3421]], "relaxed_in": "r²SCAN", "starting_structure": "a calculated one from the Alexandria database"}, "values": {"refractive_index_at_long_wavelengths": 2.03, "electronic_permittivity": 4.12, "refractive_index_at_589_nm": 2.12, "refractive_index_at_589_nm_by_polarisation": {"across c": 2.1, "along c": 2.14}, "birefringence_at_long_wavelengths": 0.034, "birefringence_at_589_nm": 0.038, "abbe_number": 16, "onset_of_direct_absorption_at_1_per_μm_eV": 4.04, "onset_above_band_gap_eV": 0.15, "onset_of_direct_absorption_at_10_per_μm_eV": 4.13, "direct_absorption_at_589_nm_per_μm": 0, "efficiency_of_an_ideal_solar_cell_0.5_μm_thick_by_direct_absorption_percent": 0.0}, "ground_state": {"method": "r²SCAN", "program": "dft", "energy_above_hull_meV_per_atom": 6, "magnetic_order": "none"}, "notes_on_the_results": {"notes": ["Every transition is moved up by 1.12 eV, which makes the least direct gap 4.04 eV, as in HSE06. The band gap in HSE06 is 3.89 eV, and without phonons nothing is absorbed between the two.", "The transition across r²SCAN's least direct gap, at a point near k = (0.59, −0.39, 0.11), is weak: its Kane energy 2|p|²/m is 0.23 eV, as a mean over polarisations (0.13 across c and 0.42 along c). The first transition at that point whose mean Kane energy is 1 eV or more lies 2.95 eV higher. But absorption is strong just above that gap, so the transition across the least direct gap doesn't describe the edge.", "Up to 11 eV, the mean ε₂, smoothed by 0.1 eV, has 5 peaks, of which the lowest in energy and the most prominent are 6.4 at 4.9 eV, 6.4 at 6.7 eV, 4.7 at 7.7 eV and 3.9 at 9.1 eV.", "The remaining notes are on the crystal's structure and ground state.", "The crystal lies 6 meV per atom above another structure of this formula, one from our own calculations in space group C2/m."]}, "run_times": {"this_property": ["HSE06 single point with band energies (12 atoms, 75 k-points, bands at 5 k-points): 30 s on 16 vCPUs (Intel Xeon).", "r²SCAN single point with independent-particle optics (12 atoms, 150 k-points, 75-point k-mesh for the optics, 96 bands, k·p interpolation between the k-points): 39 s on 4 vCPUs (Intel Xeon).", "r²SCAN single point with independent-particle optics (12 atoms, 150 k-points, 1 k-point for the optics, 30 empty bands): 25 s on 4 vCPUs (Intel Xeon).", "Together these used 12 vCPU-minutes."]}}